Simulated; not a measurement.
{"formula": "Mg2RhGe2", "space_group": "C2/m", "property": "electric field gradients and quadrupole couplings", "method": {"name": "r²SCAN", "program": "dft", "known_error": "In our tests on 74 crystals, 83 quadrupole couplings of various elements lay typically 10% from the measured ones, and within 25% four times in five, though small ones can be far off."}, "notes": ["The gradients are for atoms at rest. Vzz is the tensor's principal value of largest size. A coupling is the size of eQVzz/h, for the isotope's tabulated quadrupole moment Q (Stone, IAEA, INDC(NDS)-0833, 2021). A site's number counts its element's sites in the structure's order."], "caution": "Some of these results are doubtful; see the notes after them.", "values": {"sites": {"Mg1": {"Vzz_1e21_V_per_m2": -1.21, "asymmetry": 0.89, "Vzz_axis": "towards a neighbouring Rh", "isotope": "25Mg", "quadrupole_coupling_size_MHz": 5.81, "highest_NQR_line_MHz": 1.56}, "Mg2": {"Vzz_1e21_V_per_m2": -0.33, "asymmetry": 0.22, "Vzz_axis": "at 50° to its shortest bond (to Ge)", "isotope": "25Mg", "quadrupole_coupling_size_MHz": 1.57, "highest_NQR_line_MHz": 0.465}, "Rh": {"Vzz_1e21_V_per_m2": -5.39, "asymmetry": 0.05}, "Ge1": {"Vzz_1e21_V_per_m2": -8.03, "asymmetry": 0.13, "isotope": "73Ge", "quadrupole_coupling_size_MHz": 38.0, "highest_NQR_line_MHz": 6.33}, "Ge2": {"Vzz_1e21_V_per_m2": -6.81, "asymmetry": 0.1, "isotope": "73Ge", "quadrupole_coupling_size_MHz": 32.3, "highest_NQR_line_MHz": 5.37}}}, "structure": {"cell": {"a": 9.78, "b": 4.095, "c": 9.847, "beta": 115.77}, "sites": [["Mg", "4i", 0.001, 0, 0.1767], ["Mg", "4i", 0.1899, 0, 0.6155], ["Rh", "4i", 0.2807, 0, 0.1572], ["Ge", "4i", 0.3561, 0, 0.9437], ["Ge", "4i", 0.474, 0, 0.6138]], "relaxed_in": "r²SCAN", "starting_structure": "a calculated one from the Alexandria database"}, "ground_state": {"method": "r²SCAN", "program": "dft", "energy_above_hull_meV_per_atom": 36, "magnetic_order": "none"}, "notes_on_the_results": {"notes": ["At Rh, Ge1 and Ge2, a coarser mesh of k-points may change the gradient by up to a quarter, or by 0.04 × 10²¹ V/m² where it is small.", "Where the asymmetry is near 1, Vzz's sign and axis say little."]}, "run_times": {"this_property": ["r²SCAN single point with electric field gradients, 2 runs (10 atoms): 18 s (1,024 k-points) and 32 s (2,400 k-points) on 16 vCPUs (AMD EPYC)."]}}